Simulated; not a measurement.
{"formula": "Ba2PbNpO6", "space_group": "C2/m", "property": "magnetic ground state among collinear orders", "method": {"name": "r²SCAN+U (U = 1 eV on Np)", "program": "dft", "known_error": "Our tests don't give its error for the magnetic order of a compound of Np or Pu, and it can choose the wrong order, or give one to a crystal that really has none."}, "notes": ["The moments are spins alone, and a site's is that within a sphere whose radius is about 0.4 of its atom's shortest bond.", "A label such as O1 counts that element's sites, in the structure's order.", "The values with spin–orbit coupling rest on a further run, with no atom moved and the spins started along c. All the others leave it out. A small change in an actinide's spin doesn't show that the coupling matters little.", "The moments on neptunium are the spins alone, without the orbital moment, which opposes the spin and is usually as large or larger. The real moments on neptunium, and their order, may be quite different, or they may vanish.", "With spin–orbit coupling a gap in r²SCAN+U is usually too narrow, so it needn't be nearer the real one than the gap without."], "caution": "Some of these results are doubtful; see the notes after them.", "structure": {"cell": {"a": 10.772, "b": 6.219, "c": 6.346, "beta": 124.97}, "sites": [["Ba", "4i", 0.2484, 0, 0.736], ["Pb", "2a", 0, 0, 0], ["Np", "2d", 0, 0.5, 0.5], ["O", "4i", 0.2772, 0, 0.1819], ["O", "8j", 0.0554, 0.2677, 0.3319]], "relaxed_in": "r²SCAN+U (U = 1 eV on Np)", "starting_structure": "a calculated one from the Alexandria database"}, "values": {"magnetic_order": "antiferromagnetic", "kind_of_order_is_decided_in_this_method": true, "net_moment_μB_per_formula_unit": 0.0, "site_moments_μB": {"Np": [1.1, -1.1], "O1": [0.05, -0.05], "O2": [0.05, -0.05]}, "with_spin_orbit": {"sizes_of_spin_moments_μB": {"Np": 1.02}}, "without_it_on_the_same_k_points": {"sizes_of_spin_moments_μB": {"Np": 1.1}}, "list_of_orders": [{"order": "the ground state's order (spins opposed in none of the Np–Np pairs at 6.22 Å, all at 6.31 Å and all at 6.35 Å)", "energy_meV_per_magnetic_atom": -5.8}, {"order": "spins opposed in 2/3 of the Np–Np pairs at 6.22 Å, none at 6.31 Å and all at 6.35 Å", "energy_meV_per_magnetic_atom": -5.4}, {"order": "spins opposed in 2/3 of the Np–Np pairs at 6.22 Å, half at 6.31 Å and none at 6.35 Å", "energy_meV_per_magnetic_atom": -5.0}, {"order": "spins opposed in 2/3 of the Np–Np pairs at 6.22 Å, all at 6.31 Å and none at 6.35 Å", "energy_meV_per_magnetic_atom": -1.7}, {"order": "parallel spins", "energy_meV_per_magnetic_atom": 0}]}, "ground_state": {"method": "r²SCAN+U", "program": "dft", "energy_above_hull_meV_per_atom": 25}, "notes_on_the_results": {"notes": ["By their coarse meshes of k-points, the list's energies can be several meV off.", "Spins are parallel out to 6.22 Å, and opposed in all of the Np–Np pairs at 6.31 Å and in all at 6.35 Å. The spins form alternating (001) layers, 5.2 Å apart. With its spins parallel, the net moment is 1.00 μB per formula unit, which counts the spin outside the spheres too.", "This is the lowest state found from seven collinear starts. The list's distances and energies, per Np, are from rougher runs with fewer k-points, on the structure relaxed from parallel spins. With the full k-points, and relaxed only where that promised a gain, this state lies 5.8 meV per Np below parallel spins. Relaxing this order promised next to no gain, so its structure is the one to which the parallel start relaxed. The list leaves out further states, from −1.7 up.", "The electrons with a U may settle in several states, and this is the lowest that a search found in this cell."]}}